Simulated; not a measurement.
{"film": "amorphous In–Ga–Zn oxide (In:Ga:Zn = 1:1:4)", "defect": "an oxygen vacancy", "method": "Plane-wave PAW DFT in VASP 6.6.1, with the potentials In_d, Ga_d_GW, Zn, O and H, at 450 eV, in a periodic amorphous cell of about 72 metal atoms, made self-consistent at the one k-point (¼, ¼, ¼). Each run begins with a rough one in PBEsol, which in a charged cell gives a BRMIX warning, as it starts from neutral atoms. Every run is a single point at a structure that r²SCAN relaxed in our DFT code, in a cell that a learned potential had quenched. A defect's structure is a minimum from a search about one site. It needn't be the lowest there, nor its charge the stable one. The cell has one defect for about 100 O, and a uniform background cancels any charge. Its O are matched to the perfect film's by the least movement, which also names any vacant site, and a distance from the defect is from the nearest of that site and its H. r²SCAN and LAK are meta-GGAs, and HSE06 is a screened hybrid. A hyperfine coupling, as ESR or ENDOR sees it, is between the cell's one unpaired electron and a nucleus, with the atoms at rest, scalar relativity and no spin–orbit coupling. It has an isotropic (Fermi contact) part and a dipolar one, and its principal values include both. The core's polarisation is included for O, and left out for the metals. The nuclear g-factors are 5.586 for ¹H, −0.758 for ¹⁷O, 1.231 for ¹¹⁵In, 1.344 for ⁶⁹Ga and 0.350 for ⁶⁷Zn, from PySCF's table. An atom's spin is that within its own sphere, so the atoms' spins add up to less than one, and H's small sphere holds only about 37% of a neutral H atom's. The spread is the share of the atoms over which the spin lies, by the participation ratio of their spins' sizes. The pattern's standard deviation is that in field of all the ESR lines together, resolved splittings included, from the couplings of all the cell's In, Ga and H, taken as those isotopes, over all directions, at a g of 2 and in a much greater field. It isn't one line's width, and where one nucleus gives most of it, ESR may see separate lines. In, Ga and Zn count as bonded to O within 2.65, 2.35 and 2.5 Å, and to H within 2.45, 2.2 and 2.25, and H to O within 1.3.", "film's_making": "The film is modelled by 6 cubic, periodic and stoichiometric cells of 156 atoms, with no surface and no hydrogen of their own. A learned potential cooled each from a melt, at 10 K/ps from 1,900 to 700 K, at no pressure. 2 more of this film's cells were dropped for beginning to crystallise. r²SCAN relaxed the cells to zero pressure, though a cube keeps a shear stress of about 1 GPa, and aged them: it put a vacancy (neutral, and +2) or a proton at each O, or a hydride beside each metal atom, relaxed, undid that and relaxed again, and kept any form that was over 0.04 eV lower with no O–O or metal–metal bond. A wider search can still find lower ones. A sputtered or ALD film isn't made so, and its structure may differ.", "known_errors": "Such a form is almost never the stable one, and many sites have none. Of about 2,100, 99% lay over the mean of the two neighbouring charges in HSE06, and a neutral H atom by 1.7 to 3.2 eV. In eight small radicals in r²SCAN, each element's largest principal values were on average within 3% of those of PySCF with all electrons. In another, whose spin lies in a p orbital of O, r²SCAN's isotropic part there was 50% too large, and HSE06's 4%. At a Zn with spin in its d shell, the core's term that is left out can exceed the isotropic coupling. In six defects' cells in r²SCAN, four k-points moved the largest isotropic coupling by at most 3%, though in three the gap closed, so a larger cell, which wasn't tried, might not hold the electron so. LAK's and HSE06's values are at r²SCAN's structure, and would differ at their own. No second code has repeated a film.", "lab_check": "Against the largest principal values at ten nuclei, of interstitial Zn in ZnSe, H in CaF₂, muonium in MgO and the radicals ZnH, GaO and InO, HSE06's median miss was 5%, with eight within 30%, which passes our bars of 15% and three quarters. r²SCAN's was 5%, and LAK's 6%. But the only Ga and In among them, in GaO and InO, were 46 and 68% too small in HSE06, 30 and 44% in r²SCAN, and 10 and 12% in LAK. We found no measured coupling of a vacancy, or in a film.", "series": "Hyperfine couplings: oxygen vacancies in amorphous In–Ga–Zn oxide (In:Ga:Zn = 1:1:4)", "cell": {"name": "cell 6, site 118", "atoms_with_no_defect": "In12 Ga12 Zn48 O84", "side_Å": 12.51, "film's_density_g/cm³": 5.7}, "charge": "+1", "metals_about_the_vacant_site_in_the_perfect_film": "In2Zn2", "atoms_within_4_Å_of_the_defect_or_described_below,_by_their_numbers_in_this_cell,_xyz_in_Å": "the vacant site: 0.00 0.00 0.00; In 10: 0.73 1.23 -0.92; Zn 46: -0.42 0.44 1.90; Zn 53: -2.26 0.00 -0.37; O 144: -1.56 -1.14 1.29; O 143: 1.76 -0.66 -1.48; O 128: -1.84 -1.06 -1.97; O 110: 2.56 1.50 0.16; Ga 14: -0.77 -2.79 0.84; In 2: 2.05 -2.30 -0.12; O 81: -1.60 1.97 1.86; O 84: -0.02 -3.03 -0.87; O 115: 0.88 -2.62 1.63; O 89: 1.16 0.81 2.93; Zn 62: 2.76 0.37 1.72; O 107: -0.30 3.15 -0.97; O 86: 0.44 1.33 -3.02; O 138: -2.54 1.47 -1.71; Ga 18: -0.70 -2.38 -2.55; Zn 34: -1.46 3.39 0.54; Zn 55: 1.42 -0.32 -3.47; O 88: 3.61 -1.07 0.52; Zn 51: 3.63 0.10 -1.12", "electrons": "one more than O²⁻, OH⁻, H⁻ and H₂ need", "spin's_spread": {"r²SCAN": 0.071, "LAK": 0.064, "HSE06": 0.056}, "atom_with_the_most_spin_in_its_sphere": {"r²SCAN": "In 10", "LAK": "In 10", "HSE06": "In 10"}, "nuclei,_which_are_any_H_and_the_atoms_with_the_most_spin_or_contact_density": [{"nucleus": "¹¹⁵In of atom 10", "neighbours": "O at 2.12, 2.15, 2.18 and 2.22 Å; nearest metal Zn at 3.06 Å", "from_the_defect_Å": 1.7, "in_the_perfect_film": "O at 2.08, 2.11, 2.13, 2.19 and 2.27 Å; nearest metal Zn at 3.03 Å", "moved_from_there_Å": 0.43, "spin_in_s,_p_and_d": {"r²SCAN": "0.076 0.066 0.009", "LAK": "0.083 0.076 0.007", "HSE06": "0.093 0.070 0.010"}, "isotropic_coupling_MHz": {"r²SCAN": 2330, "LAK": 2398, "HSE06": 2600}, "principal_values_MHz": {"r²SCAN": [2255, 2260, 2476], "LAK": [2314, 2320, 2561], "HSE06": [2516, 2521, 2763]}}, {"nucleus": "¹⁷O of atom 143", "neighbours_(and_how_many_O_each_metal_has)": "Zn at 2.05 Å (5 O), Zn at 2.05 Å (4 O), In at 2.15 Å (5 O), In at 2.22 Å (4 O)", "from_the_defect_Å": 2.39, "in_the_perfect_film": "Zn at 1.97 Å (4 O), Zn at 1.98 Å (5 O), In at 2.10 Å (6 O), In at 2.27 Å (5 O)", "moved_from_there_Å": 0.52, "spin_in_s,_p_and_d": {"r²SCAN": "0.004 0.056 0.000", "LAK": "0.005 0.059 0.000", "HSE06": "0.005 0.055 0.000"}, "isotropic_coupling_MHz": {"r²SCAN": -37.7, "LAK": -40.2, "HSE06": -39.9}, "principal_values_MHz": {"r²SCAN": [-26.9, -27.1, -59.2], "LAK": [-29.6, -29.8, -61.3], "HSE06": [-28.8, -29.1, -61.9]}}, {"nucleus": "¹⁷O of atom 107", "neighbours_(and_how_many_O_each_metal_has)": "Zn at 1.92 Å (4 O), Zn at 2.01 Å (4 O), In at 2.18 Å (4 O), In at 2.21 Å (6 O)", "from_the_defect_Å": 3.31, "in_the_perfect_film": "Zn at 1.92 Å (4 O), Zn at 2.03 Å (4 O), In at 2.19 Å (5 O), In at 2.21 Å (6 O)", "moved_from_there_Å": 0.09, "spin_in_s,_p_and_d": {"r²SCAN": "0.004 0.047 0.000", "LAK": "0.004 0.049 0.000", "HSE06": "0.005 0.047 0.000"}, "isotropic_coupling_MHz": {"r²SCAN": -38.7, "LAK": -40.6, "HSE06": -42.4}, "principal_values_MHz": {"r²SCAN": [-29.5, -29.6, -57.1], "LAK": [-31.6, -31.8, -58.6], "HSE06": [-32.8, -32.9, -61.5]}}, {"nucleus": "⁶⁷Zn of atom 46", "neighbours": "O at 1.93, 1.93 and 2.04 Å; nearest metal Zn at 2.95 Å", "from_the_defect_Å": 1.99, "in_the_perfect_film": "O at 1.97, 1.98, 1.99 and 2.09 Å; nearest metal Zn at 2.89 Å", "moved_from_there_Å": 0.13, "spin_in_s,_p_and_d": {"r²SCAN": "0.015 0.021 0.014", "LAK": "0.013 0.021 0.015", "HSE06": "0.017 0.022 0.013"}, "isotropic_coupling_MHz": {"r²SCAN": 66.7, "LAK": 56.4, "HSE06": 70.3}, "principal_values_MHz": {"r²SCAN": [60.5, 61.7, 77.9], "LAK": [49.4, 50.8, 69.1], "HSE06": [63.9, 65.1, 81.8]}}, {"nucleus": "⁶⁷Zn of atom 53", "neighbours": "O at 1.97, 2.01, 2.03 and 2.12 Å; nearest metal Zn at 2.90 Å", "from_the_defect_Å": 2.29, "in_the_perfect_film": "O at 1.97, 1.98, 2.07, 2.15 and 2.48 Å; nearest metal Zn at 2.89 Å", "moved_from_there_Å": 0.4, "spin_in_s,_p_and_d": {"r²SCAN": "0.009 0.008 0.008", "LAK": "0.007 0.007 0.009", "HSE06": "0.010 0.009 0.007"}, "isotropic_coupling_MHz": {"r²SCAN": 40.9, "LAK": 33.0, "HSE06": 42.0}, "principal_values_MHz": {"r²SCAN": [37.7, 39.8, 45.3], "LAK": [29.5, 31.7, 37.8], "HSE06": [38.8, 40.7, 46.6]}}, {"nucleus": "¹¹⁵In of atom 2", "neighbours": "O at 2.08, 2.13, 2.15, 2.17 and 2.32 Å; nearest metal Ga at 3.02 Å", "from_the_defect_Å": 3.09, "in_the_perfect_film": "O at 2.10, 2.11, 2.16, 2.20, 2.40 and 2.48 Å; nearest metal Ga at 2.86 Å", "moved_from_there_Å": 0.69, "spin_in_s,_p_and_d": {"r²SCAN": "0.002 -0.001 0.000", "LAK": "0.001 -0.001 0.000", "HSE06": "0.002 -0.001 0.000"}, "isotropic_coupling_MHz": {"r²SCAN": 53.0, "LAK": 34.6, "HSE06": 44.1}, "principal_values_MHz": {"r²SCAN": [52.1, 53.5, 53.5], "LAK": [33.3, 35.2, 35.2], "HSE06": [43.4, 44.4, 44.5]}}], "ESR_pattern's_standard_deviation_mT": {"whole": {"r²SCAN": 239.6, "LAK": 246.4, "HSE06": 267.1}, "without_the_nucleus_that_adds_most": {"r²SCAN": 10.0, "LAK": 6.8, "HSE06": 8.2}}, "run_times": ["r²SCAN single point with spin, and hyperfine couplings, in VASP (155 atoms): 1,908 s on 16 vCPUs (AMD EPYC).", "LAK single point with spin, and hyperfine couplings, in VASP (155 atoms): 2,019 s on 16 vCPUs (Intel Xeon).", "HSE06 single point with spin, and hyperfine couplings, in VASP (155 atoms): 2,304 s on 32 vCPUs (Intel Xeon)."]}